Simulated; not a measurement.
{"formula": "TlMnCl3", "space_group": "Pm-3m", "property": "the elastic constants, and the bulk, shear and Young's moduli, in a hybrid", "method": {"name": "small strains in a hybrid, starting from the crystal as relaxed in r²SCANh", "program": "dft", "run_in": "r²SCANh", "as_run": ["The DFT code strained the relaxed crystal in r²SCANh. Its stresses aren't corrected for its coarse k-mesh, since r²SCAN may not hold this insulator's state."], "in_general": "The crystal is strained slightly along each independent direction, in the hybrid that relaxed it and its own magnetic order. Each cell's atoms are relaxed on a coarse k-mesh, and r²SCAN's change of stress on a fine one corrects for that, except in a magnetic or correlated insulator, or where a strain nearly closes r²SCAN's gap. The moduli are Hill's means at 0 K. The DFT code relaxes the crystal and each strained cell's atoms, and gives the stresses. Our own scripts combine them and fit the constants."}, "notes": ["The DFT code strained the relaxed crystal in r²SCANh. Its stresses aren't corrected for its coarse k-mesh, since r²SCAN may not hold this insulator's state."], "values": {"bulk_modulus_in_GPa": 39, "shear_modulus_in_GPa": 19, "Young's_modulus_in_GPa": 50}, "structure": {"cell": {"a": 5.014}, "sites": [["Tl", "1a", 0, 0, 0], ["Mn", "1b", 0.5, 0.5, 0.5], ["Cl", "3c", 0, 0.5, 0.5]], "relaxed_in": "r²SCANh", "starting_structure": "a calculated one from the Materials Project"}, "notes_on_the_results": {"notes": ["Elastic constants in GPa (atoms relaxed under strains of about 1%): C₁₁ = 68.4, C₁₂ = 24.7, C₄₄ = 17.9.", "A polycrystal, by Hill's mean: bulk modulus 39.2 GPa, shear modulus 19.4 GPa, Young's modulus 49.9 GPa, Poisson's ratio 0.29."]}, "run_times": {"this_calculation": ["r²SCANh relaxation in a fixed cell for the elastic constants, 3 runs (10 atoms, 16 k-points, spin-polarised, 1 step): 8 to 19 s each on 16 vCPUs, summing to 42 s."]}}